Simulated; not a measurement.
{"material": "amorphous Y₀.₆Ho₀.₄O₁.₅ on 4H-SiC", "family": "amorphous insulators on GaN and silicon carbide", "design": {"channel": "4H-SiC", "host": "Y", "guest": "Ho", "share": 0.4, "nitrogen": 0}, "what": "one periodic stack of amorphous Y₀.₆Ho₀.₄O₁.₅ and 4H-SiC(0001), with two interfaces", "formula": "Ho15Y23C120H24O69Si120", "method": "Quenched from the melt with the learned potential PET-MAD, and partly relaxed in r²SCAN (our DFT code) with the channel's inner planes held. The barriers use this stack's line-up, HSE06 edges for the channel, and dielectric-dependent PBE0 edges for the vibrating glass. The channel is two mirrored halves, whose backs are capped with hydrogen and face each other across a gap.", "check_against_measurements": {"summary": "Barriers for holes were compared with 18 photoemission values from three groups, mostly of simple oxides on GaN. A change of insulator within one group's values was 0.63 eV off, against 1.03 eV for predicting no change, but among the metal oxides alone it was hardly better than predicting no change. Barriers for electrons failed the same check (1.6 eV off, no better than no change), and oxynitrides, the interface's own dipole and the other properties are unchecked.", "properties": {"barrier for holes": {"bar": "missed, with an error in a change of 0.63 eV, where 0.5 was allowed and predicting no change gives 1.03", "least_change_taken_as_resolved": "0.65 eV"}}, "failed": {"barrier for electrons": "an error in a change of 1.63 eV, against a bar of 0.50 and 1.60 for predicting no change"}}, "known_limit": "Against 12 measured cases on GaN and SiC, ten of this method's conduction edges were within about 0.8 eV, as often high as low. MgO's was about 3 eV too low, and that of an oxide of Al and Ti 1.5 eV too high. So a change in the barrier for electrons between insulators was no better than predicting none. Where our DFT code holds a lanthanide's 4f shell in the core, it uses pslibrary's PAW files with an added f projector. That projector was set by agreement with VASP, so a repeat in VASP isn't wholly independent.", "caveats": ["The learned potential treated Ho as Y. DFT has Ho with its 4f shell in the core, so the edges leave out any 4f levels.", "By our own rule, a cell is partly crystallised if its cations' strongest Bragg peak is over half a perfect crystal's. Glassy ones have 0.15 to 0.4 of it, and some lie between.", "The hybrid's gaps of these glasses can miss those of real films by about 2 eV either way. Silica's is 9.9 eV against a measured 8.9 (Afanas'ev and Stesmans, 2000), and MgO's barriers on GaN are 2.3 eV for holes and 0.1 for electrons, against a measured 1.2 and 2.8 (Supardan and colleagues, 2019)."], "quench_ps": 13.8, "partly_crystallised": false, "strongest_bragg_peak_of_the_cations": 0.344, "barriers_ev": {"electrons": -0.545, "holes": 3.009}, "r2scan_gap_at_one_k_point_ev": 1.115, "largest_force_left_ev_angstrom": 0.09, "structure_from_learned_potential": {"lattice_angstrom": [[9.228, 5.328, 0.0], [-9.228, 5.328, 0.0], [0.0, 0.0, 47.687]], "sites_fractional": [["Si", 0.0019, 0.4992, 0.5755], ["Si", 0.1594, 0.83, 0.5749], ["Si", 0.0017, 0.0025, 0.5751], ["Si", 0.1706, 0.3345, 0.5757], ["Si", 0.3329, 0.6688, 0.5766], ["Si", 0.3399, 0.1696, 0.5744], ["Si", 0.5049, 0.501, 0.575], ["Si", 0.6635, 0.8357, 0.5748], ["Si", 0.4956, 0.9995, 0.5739], ["Si", 0.6745, 0.3365, 0.5733], ["Si", 0.8331, 0.6691, 0.5752], ["Si", 0.8322, 0.1664, 0.5735], ["C", 0.1671, 0.6665, 0.5622], ["C", 0.329, 0.9981, 0.5615], ["C", 0.1699, 0.1686, 0.5622], ["C", 0.3357, 0.5024, 0.563], ["C", 0.4971, 0.8331, 0.5616], ["C", 0.5047, 0.3355, 0.561], ["C", 0.6672, 0.6696, 0.5618], ["C", 0.8337, 0.9999, 0.5616], ["C", 0.6653, 0.1649, 0.5608], ["C", 0.839, 0.5053, 0.5613], ["C", 0.9979, 0.8352, 0.5614], ["C", 0.0025, 0.3333, 0.5619], ["Si", 0.1668, 0.6665, 0.5223], ["Si", 0.3322, 0.9995, 0.5219], ["Si", 0.1671, 0.167, 0.5222], ["Si", 0.3336, 0.5006, 0.5226], ["Si", 0.4991, 0.8328, 0.522], ["Si", 0.5007, 0.3338, 0.5218], ["Si", 0.6668, 0.6672, 0.5221], ["Si", 0.8333, 0.9996, 0.522], ["Si", 0.6662, 0.1661, 0.5216], ["Si", 0.8347, 0.5014, 0.5219], ["Si", 0.9995, 0.8336, 0.522], ["Si", 0.0007, 0.3336, 0.5221], ["C", 0.1667, 0.5, 0.5088], ["C", 0.3333, 0.8333, 0.5088], ["C", 0.1667, 1.0, 0.5088], ["C", 0.3333, 0.3333, 0.5088], ["C", 0.5, 0.6667, 0.5088], ["C", 0.5, 0.1667, 0.5088], ["C", 0.6667, 0.5, 0.5088], ["C", 0.8333, 0.8333, 0.5088], ["C", 0.6667, 1.0, 0.5088], ["C", 0.8333, 0.3333, 0.5088], ["C", 0.0, 0.6667, 0.5088], ["C", 0.0, 0.1667, 0.5088], ["Si", 0.1667, 0.5, 0.4691], ["Si", 0.3333, 0.8333, 0.4691], ["Si", 0.1667, 1.0, 0.4691], ["Si", 0.3333, 0.3333, 0.4691], ["Si", 0.5, 0.6667, 0.4691], ["Si", 0.5, 0.1667, 0.4691], ["Si", 0.6667, 0.5, 0.4691], ["Si", 0.8333, 0.8333, 0.4691], ["Si", 0.6667, 1.0, 0.4691], ["Si", 0.8333, 0.3333, 0.4691], ["Si", 0.0, 0.6667, 0.4691], ["Si", 0.0, 0.1667, 0.4691], ["C", 0.1667, 0.6667, 0.4558], ["C", 0.3333, 0.0, 0.4558], ["C", 0.1667, 0.1667, 0.4558], ["C", 0.3333, 0.5, 0.4558], ["C", 0.5, 0.8333, 0.4558], ["C", 0.5, 0.3333, 0.4558], ["C", 0.6667, 0.6667, 0.4558], ["C", 0.8333, 0.0, 0.4558], ["C", 0.6667, 0.1667, 0.4558], ["C", 0.8333, 0.5, 0.4558], ["C", 0.0, 0.8333, 0.4558], ["C", 0.0, 0.3333, 0.4558], ["Si", 0.1667, 0.6667, 0.4163], ["Si", 0.3333, 0.0, 0.4163], ["Si", 0.1667, 0.1667, 0.4163], ["Si", 0.3333, 0.5, 0.4163], ["Si", 0.5, 0.8333, 0.4163], ["Si", 0.5, 0.3333, 0.4163], ["Si", 0.6667, 0.6667, 0.4163], ["Si", 0.8333, 0.0, 0.4163], ["Si", 0.6667, 0.1667, 0.4163], ["Si", 0.8333, 0.5, 0.4163], ["Si", 0.0, 0.8333, 0.4163], ["Si", 0.0, 0.3333, 0.4163], ["C", 1.0, 0.5, 0.4032], ["C", 0.1667, 0.8333, 0.4032], ["C", 0.0, 0.0, 0.4032], ["C", 0.1667, 0.3333, 0.4032], ["C", 0.3333, 0.6667, 0.4032], ["C", 0.3333, 0.1667, 0.4032], ["C", 0.5, 0.5, 0.4032], ["C", 0.6667, 0.8333, 0.4032], ["C", 0.5, 1.0, 0.4032], ["C", 0.6667, 0.3333, 0.4032], ["C", 0.8333, 0.6667, 0.4032], ["C", 0.8333, 0.1667, 0.4032], ["Si", 1.0, 0.5, 0.3635], ["Si", 0.1667, 0.8333, 0.3635], ["Si", 0.0, 0.0, 0.3635], ["Si", 0.1667, 0.3333, 0.3635], ["Si", 0.3333, 0.6667, 0.3635], ["Si", 0.3333, 0.1667, 0.3635], ["Si", 0.5, 0.5, 0.3635], ["Si", 0.6667, 0.8333, 0.3635], ["Si", 0.5, 1.0, 0.3635], ["Si", 0.6667, 0.3333, 0.3635], ["Si", 0.8333, 0.6667, 0.3635], ["Si", 0.8333, 0.1667, 0.3635], ["C", 0.1667, 0.6667, 0.3502], ["C", 0.3333, 0.0, 0.3502], ["C", 0.1667, 0.1667, 0.3502], ["C", 0.3333, 0.5, 0.3502], ["C", 0.5, 0.8333, 0.3502], ["C", 0.5, 0.3333, 0.3502], ["C", 0.6667, 0.6667, 0.3502], ["C", 0.8333, 0.0, 0.3502], ["C", 0.6667, 0.1667, 0.3502], ["C", 0.8333, 0.5, 0.3502], ["C", 0.0, 0.8333, 0.3502], ["C", 0.0, 0.3333, 0.3502], ["H", 0.1667, 0.6667, 0.3278], ["H", 0.3333, 0.0, 0.3278], ["H", 0.1667, 0.1667, 0.3278], ["H", 0.3333, 0.5, 0.3278], ["H", 0.5, 0.8333, 0.3278], ["H", 0.5, 0.3333, 0.3278], ["H", 0.6667, 0.6667, 0.3278], ["H", 0.8333, 0.0, 0.3278], ["H", 0.6667, 0.1667, 0.3278], ["H", 0.8333, 0.5, 0.3278], ["H", 0.0, 0.8333, 0.3278], ["H", 0.0, 0.3333, 0.3278], ["Si", 0.0011, 0.5049, 0.9995], ["Si", 0.17, 0.8357, 0.001], ["Si", 0.0004, 0.0022, 0.0002], ["Si", 0.1641, 0.3349, 0.0005], ["Si", 0.3323, 0.6646, 0.9986], ["Si", 0.3312, 0.1653, 0.9991], ["Si", 0.5021, 0.4993, 0.9987], ["Si", 0.661, 0.8295, 0.9993], ["Si", 0.5024, 0.0018, 0.9986], ["Si", 0.6662, 0.3317, 0.9994], ["Si", 0.8357, 0.6705, 0.9991], ["Si", 0.8353, 0.1714, 0.0008], ["C", 0.168, 0.668, 0.0133], ["C", 0.3366, 0.0024, 0.013], ["C", 0.1661, 0.1678, 0.0132], ["C", 0.3354, 0.5, 0.0125], ["C", 0.4978, 0.8335, 0.0126], ["C", 0.4998, 0.3324, 0.0125], ["C", 0.6673, 0.6663, 0.0125], ["C", 0.8313, 1.0, 0.0126], ["C", 0.6666, 0.1671, 0.013], ["C", 0.8318, 0.5016, 0.0124], ["C", 0.0012, 0.835, 0.0131], ["C", 0.9999, 0.3371, 0.0138], ["Si", 0.1672, 0.6667, 0.0526], ["Si", 0.3344, 0.0006, 0.0526], ["Si", 0.1667, 0.1669, 0.0527], ["Si", 0.3341, 0.5002, 0.0523], ["Si", 0.4993, 0.8334, 0.0523], ["Si", 0.4999, 0.3332, 0.0523], ["Si", 0.6666, 0.6663, 0.0524], ["Si", 0.8328, 0.9999, 0.0524], ["Si", 0.6662, 0.1665, 0.0526], ["Si", 0.8328, 0.5003, 0.0523], ["Si", 0.9999, 0.8334, 0.0527], ["Si", 0.0001, 0.3342, 0.0529], ["C", 0.1667, 0.5, 0.0659], ["C", 0.3333, 0.8333, 0.0659], ["C", 0.1667, 1.0, 0.0659], ["C", 0.3333, 0.3333, 0.0659], ["C", 0.5, 0.6667, 0.0659], ["C", 0.5, 0.1667, 0.0659], ["C", 0.6667, 0.5, 0.0659], ["C", 0.8333, 0.8333, 0.0659], ["C", 0.6667, 1.0, 0.0659], ["C", 0.8333, 0.3333, 0.0659], ["C", 0.0, 0.6667, 0.0659], ["C", 0.0, 0.1667, 0.0659], ["Si", 0.1667, 0.5, 0.1056], ["Si", 0.3333, 0.8333, 0.1056], ["Si", 0.1667, 1.0, 0.1056], ["Si", 0.3333, 0.3333, 0.1056], ["Si", 0.5, 0.6667, 0.1056], ["Si", 0.5, 0.1667, 0.1056], ["Si", 0.6667, 0.5, 0.1056], ["Si", 0.8333, 0.8333, 0.1056], ["Si", 0.6667, 1.0, 0.1056], ["Si", 0.8333, 0.3333, 0.1056], ["Si", 0.0, 0.6667, 0.1056], ["Si", 0.0, 0.1667, 0.1056], ["C", 0.1667, 0.6667, 0.1188], ["C", 0.3333, 0.0, 0.1188], ["C", 0.1667, 0.1667, 0.1188], ["C", 0.3333, 0.5, 0.1188], ["C", 0.5, 0.8333, 0.1188], ["C", 0.5, 0.3333, 0.1188], ["C", 0.6667, 0.6667, 0.1188], ["C", 0.8333, 0.0, 0.1188], ["C", 0.6667, 0.1667, 0.1188], ["C", 0.8333, 0.5, 0.1188], ["C", 0.0, 0.8333, 0.1188], ["C", 0.0, 0.3333, 0.1188], ["Si", 0.1667, 0.6667, 0.1584], ["Si", 0.3333, 0.0, 0.1584], ["Si", 0.1667, 0.1667, 0.1584], ["Si", 0.3333, 0.5, 0.1584], ["Si", 0.5, 0.8333, 0.1584], ["Si", 0.5, 0.3333, 0.1584], ["Si", 0.6667, 0.6667, 0.1584], ["Si", 0.8333, 0.0, 0.1584], ["Si", 0.6667, 0.1667, 0.1584], ["Si", 0.8333, 0.5, 0.1584], ["Si", 0.0, 0.8333, 0.1584], ["Si", 0.0, 0.3333, 0.1584], ["C", 1.0, 0.5, 0.1715], ["C", 0.1667, 0.8333, 0.1715], ["C", 0.0, 0.0, 0.1715], ["C", 0.1667, 0.3333, 0.1715], ["C", 0.3333, 0.6667, 0.1715], ["C", 0.3333, 0.1667, 0.1715], ["C", 0.5, 0.5, 0.1715], ["C", 0.6667, 0.8333, 0.1715], ["C", 0.5, 1.0, 0.1715], ["C", 0.6667, 0.3333, 0.1715], ["C", 0.8333, 0.6667, 0.1715], ["C", 0.8333, 0.1667, 0.1715], ["Si", 1.0, 0.5, 0.2112], ["Si", 0.1667, 0.8333, 0.2112], ["Si", 0.0, 0.0, 0.2112], ["Si", 0.1667, 0.3333, 0.2112], ["Si", 0.3333, 0.6667, 0.2112], ["Si", 0.3333, 0.1667, 0.2112], ["Si", 0.5, 0.5, 0.2112], ["Si", 0.6667, 0.8333, 0.2112], ["Si", 0.5, 1.0, 0.2112], ["Si", 0.6667, 0.3333, 0.2112], ["Si", 0.8333, 0.6667, 0.2112], ["Si", 0.8333, 0.1667, 0.2112], ["C", 0.1667, 0.6667, 0.2244], ["C", 0.3333, 0.0, 0.2244], ["C", 0.1667, 0.1667, 0.2244], ["C", 0.3333, 0.5, 0.2244], ["C", 0.5, 0.8333, 0.2244], ["C", 0.5, 0.3333, 0.2244], ["C", 0.6667, 0.6667, 0.2244], ["C", 0.8333, 0.0, 0.2244], ["C", 0.6667, 0.1667, 0.2244], ["C", 0.8333, 0.5, 0.2244], ["C", 0.0, 0.8333, 0.2244], ["C", 0.0, 0.3333, 0.2244], ["H", 0.1667, 0.6667, 0.2469], ["H", 0.3333, 0.0, 0.2469], ["H", 0.1667, 0.1667, 0.2469], ["H", 0.3333, 0.5, 0.2469], ["H", 0.5, 0.8333, 0.2469], ["H", 0.5, 0.3333, 0.2469], ["H", 0.6667, 0.6667, 0.2469], ["H", 0.8333, 0.0, 0.2469], ["H", 0.6667, 0.1667, 0.2469], ["H", 0.8333, 0.5, 0.2469], ["H", 0.0, 0.8333, 0.2469], ["H", 0.0, 0.3333, 0.2469], ["O", 0.996, 0.9987, 0.9657], ["O", 0.1493, 0.9315, 0.7775], ["Ho", 0.3399, 0.5522, 0.7623], ["O", 0.2975, 0.926, 0.7217], ["O", 0.5591, 0.5936, 0.7261], ["O", 0.798, 0.5126, 0.7309], ["Y", 0.6955, 0.0804, 0.7585], ["O", 0.0003, 0.5108, 0.9658], ["Y", 0.696, 0.4926, 0.9371], ["O", 0.1756, 0.332, 0.6109], ["O", 0.9566, 0.4301, 0.6684], ["O", 0.5262, 0.8248, 0.7513], ["O", 0.186, 0.0925, 0.8722], ["Y", 0.6166, 0.2181, 0.8165], ["O", 0.7396, 0.4294, 0.8432], ["O", 0.0598, 0.1086, 0.8094], ["O", 0.4815, 0.9924, 0.6082], ["Y", 0.3023, 0.8486, 0.638], ["O", 0.106, 0.2525, 0.6724], ["O", 0.443, 0.9848, 0.905], ["O", 0.3284, 0.6619, 0.9647], ["O", 0.8245, 0.264, 0.7892], ["O", 0.6659, 0.3245, 0.9645], ["Y", 0.7695, 0.345, 0.697], ["Ho", 0.1158, 0.1124, 0.7634], ["O", 0.7378, 0.4898, 0.6658], ["O", 0.1128, 0.0875, 0.7158], ["O", 0.8786, 0.0378, 0.7574], ["O", 0.8407, 0.4432, 0.9101], ["O", 0.2782, 0.0329, 0.6647], ["Y", 0.8116, 0.989, 0.942], ["O", 0.6267, 0.1966, 0.6613], ["Y", 0.9301, 0.505, 0.8673], ["Ho", 0.3193, 0.3249, 0.94], ["Y", 0.3128, 0.8763, 0.7632], ["O", 0.1765, 0.8442, 0.9667], ["O", 0.5056, 0.3267, 0.9125], ["Y", 0.1945, 0.1564, 0.6379], ["O", 0.0065, 0.008, 0.61], ["Ho", 0.0211, 0.8452, 0.9369], ["Y", 0.7364, 0.6395, 0.6961], ["O", 0.9779, 0.3262, 0.8562], ["O", 0.4433, 0.1146, 0.8471], ["O", 0.0761, 0.7522, 0.8469], ["Y", 0.5401, 0.7793, 0.7022], ["O", 0.9228, 0.9404, 0.9091], ["Y", 0.4699, 0.0716, 0.6948], ["Y", 0.3257, 0.8228, 0.9386], ["Y", 0.0084, 0.2787, 0.8142], ["O", 0.8339, 0.6777, 0.6096], ["Y", 0.9117, 0.0973, 0.7038], ["O", 0.6971, 0.3433, 0.6066], ["O", 0.1431, 0.7196, 0.6712], ["O", 0.509, 0.0555, 0.781], ["Ho", 0.5588, 0.3346, 0.6379], ["O", 0.617, 0.7016, 0.6648], ["O", 0.8284, 0.1648, 0.6077], ["O", 0.6513, 0.8204, 0.9655], ["O", 0.3564, 0.1783, 0.6086], ["Ho", 0.0314, 0.8882, 0.8174], ["O", 0.477, 0.8873, 0.6691], ["O", 0.1552, 0.3362, 0.9663], ["O", 0.5365, 0.5858, 0.7813], ["O", 0.8375, 0.0442, 0.6597], ["O", 0.3331, 0.6743, 0.6117], ["Y", 0.7158, 0.7837, 0.7605], ["O", 0.8392, 0.1804, 0.9663], ["Ho", 0.3036, 0.3224, 0.7005], ["O", 0.5037, 0.2823, 0.7106], ["O", 0.145, 0.7851, 0.9093], ["Ho", 0.9912, 0.3571, 0.9368], ["Ho", 0.1191, 0.9003, 0.6955], ["O", 0.8225, 0.7601, 0.7998], ["Y", 0.6526, 0.0335, 0.6381], ["O", 0.3842, 0.357, 0.6577], ["Ho", 0.6397, 0.5475, 0.819], ["Y", 0.0096, 0.1454, 0.8843], ["Y", 0.4157, 0.2796, 0.8688], ["Ho", 0.4189, 0.5671, 0.6413], ["O", 0.8157, 0.1515, 0.9121], ["O", 0.5088, 0.4911, 0.964], ["O", 0.4601, 0.4594, 0.8455], ["Y", 0.9444, 0.6063, 0.6413], ["O", 0.1834, 0.6381, 0.7443], ["O", 0.3323, 0.5567, 0.6914], ["O", 0.8428, 0.6787, 0.9639], ["O", 0.6051, 0.3711, 0.7908], ["O", 0.9574, 0.3507, 0.7242], ["Ho", 0.5515, 0.4096, 0.7504], ["Y", 0.1347, 0.552, 0.6991], ["O", 0.6825, 0.1044, 0.7135], ["O", 0.6562, 0.8448, 0.6093], ["Y", 0.9912, 0.3035, 0.6375], ["O", 0.1379, 0.8129, 0.609], ["O", 0.9286, 0.787, 0.6691], ["Y", 0.2584, 0.9289, 0.8735], ["O", 0.5073, 0.0067, 0.9636], ["O", 0.1481, 0.3123, 0.9106], ["O", 0.776, 0.8561, 0.7134], ["O", 0.5151, 0.4995, 0.6092], ["Ho", 0.8182, 0.8443, 0.6372], ["O", 0.0059, 0.4905, 0.6099], ["Ho", 0.6144, 0.1631, 0.9266], ["O", 0.1374, 0.4523, 0.7866], ["O", 0.3223, 0.1634, 0.9651], ["O", 0.3017, 0.3363, 0.749], ["Ho", 0.9651, 0.4671, 0.7612]]}, "structure_after_r2scan": {"lattice_angstrom": [[9.228, 5.328, 0.0], [-9.228, 5.328, 0.0], [0.0, 0.0, 47.687]], "sites_fractional": [["Si", 0.0019, 0.4976, 0.5754], ["Si", 0.1589, 0.8289, 0.5747], ["Si", 0.9996, 0.9998, 0.5751], ["Si", 0.1703, 0.3326, 0.5758], ["Si", 0.3328, 0.6666, 0.5764], ["Si", 0.3391, 0.1673, 0.5743], ["Si", 0.5044, 0.4985, 0.575], ["Si", 0.6628, 0.8334, 0.5747], ["Si", 0.4944, 0.9974, 0.574], ["Si", 0.6744, 0.3358, 0.5737], ["Si", 0.8326, 0.6672, 0.5749], ["Si", 0.8304, 0.164, 0.5737], ["C", 0.167, 0.6653, 0.5623], ["C", 0.3286, 0.9966, 0.5615], ["C", 0.1689, 0.1665, 0.5625], ["C", 0.3353, 0.5003, 0.5631], ["C", 0.497, 0.8317, 0.5617], ["C", 0.5041, 0.3336, 0.5612], ["C", 0.6663, 0.6675, 0.5619], ["C", 0.8326, 0.9984, 0.5617], ["C", 0.6643, 0.1639, 0.5611], ["C", 0.8387, 0.5036, 0.5614], ["C", 0.9974, 0.8337, 0.5614], ["C", 0.0016, 0.3311, 0.5622], ["Si", 0.1668, 0.6664, 0.5223], ["Si", 0.3321, 0.9991, 0.5219], ["Si", 0.1669, 0.1666, 0.5223], ["Si", 0.3336, 0.5002, 0.5225], ["Si", 0.499, 0.8326, 0.522], ["Si", 0.5008, 0.3335, 0.5218], ["Si", 0.6666, 0.6668, 0.5221], ["Si", 0.8331, 0.9993, 0.522], ["Si", 0.6659, 0.1658, 0.5217], ["Si", 0.8348, 0.5012, 0.5219], ["Si", 0.9994, 0.8334, 0.5219], ["Si", 0.0006, 0.3331, 0.5222], ["C", 0.1667, 0.5, 0.5088], ["C", 0.3333, 0.8333, 0.5088], ["C", 0.1667, 1.0, 0.5088], ["C", 0.3333, 0.3333, 0.5088], ["C", 0.5, 0.6667, 0.5088], ["C", 0.5, 0.1667, 0.5088], ["C", 0.6667, 0.5, 0.5088], ["C", 0.8333, 0.8333, 0.5088], ["C", 0.6667, 1.0, 0.5088], ["C", 0.8333, 0.3333, 0.5088], ["C", 0.0, 0.6667, 0.5088], ["C", 0.0, 0.1667, 0.5088], ["Si", 0.1667, 0.5, 0.4691], ["Si", 0.3333, 0.8333, 0.4691], ["Si", 0.1667, 1.0, 0.4691], ["Si", 0.3333, 0.3333, 0.4691], ["Si", 0.5, 0.6667, 0.4691], ["Si", 0.5, 0.1667, 0.4691], ["Si", 0.6667, 0.5, 0.4691], ["Si", 0.8333, 0.8333, 0.4691], ["Si", 0.6667, 1.0, 0.4691], ["Si", 0.8333, 0.3333, 0.4691], ["Si", 0.0, 0.6667, 0.4691], ["Si", 0.0, 0.1667, 0.4691], ["C", 0.1667, 0.6667, 0.4558], ["C", 0.3333, 0.0, 0.4558], ["C", 0.1667, 0.1667, 0.4558], ["C", 0.3333, 0.5, 0.4558], ["C", 0.5, 0.8333, 0.4558], ["C", 0.5, 0.3333, 0.4558], ["C", 0.6667, 0.6667, 0.4558], ["C", 0.8333, 0.0, 0.4558], ["C", 0.6667, 0.1667, 0.4558], ["C", 0.8333, 0.5, 0.4558], ["C", 0.0, 0.8333, 0.4558], ["C", 0.0, 0.3333, 0.4558], ["Si", 0.1667, 0.6667, 0.4163], ["Si", 0.3333, 0.0, 0.4163], ["Si", 0.1667, 0.1667, 0.4163], ["Si", 0.3333, 0.5, 0.4163], ["Si", 0.5, 0.8333, 0.4163], ["Si", 0.5, 0.3333, 0.4163], ["Si", 0.6667, 0.6667, 0.4163], ["Si", 0.8333, 0.0, 0.4163], ["Si", 0.6667, 0.1667, 0.4163], ["Si", 0.8333, 0.5, 0.4163], ["Si", 0.0, 0.8333, 0.4163], ["Si", 0.0, 0.3333, 0.4163], ["C", 1.0, 0.5, 0.4032], ["C", 0.1667, 0.8333, 0.4032], ["C", 0.0, 0.0, 0.4032], ["C", 0.1667, 0.3333, 0.4032], ["C", 0.3333, 0.6667, 0.4032], ["C", 0.3333, 0.1667, 0.4032], ["C", 0.5, 0.5, 0.4032], ["C", 0.6667, 0.8333, 0.4032], ["C", 0.5, 1.0, 0.4032], ["C", 0.6667, 0.3333, 0.4032], ["C", 0.8333, 0.6667, 0.4032], ["C", 0.8333, 0.1667, 0.4032], ["Si", 1.0, 0.5, 0.3635], ["Si", 0.1667, 0.8333, 0.3635], ["Si", 0.0, 0.0, 0.3635], ["Si", 0.1667, 0.3333, 0.3635], ["Si", 0.3333, 0.6667, 0.3635], ["Si", 0.3333, 0.1667, 0.3635], ["Si", 0.5, 0.5, 0.3635], ["Si", 0.6667, 0.8333, 0.3635], ["Si", 0.5, 1.0, 0.3635], ["Si", 0.6667, 0.3333, 0.3635], ["Si", 0.8333, 0.6667, 0.3635], ["Si", 0.8333, 0.1667, 0.3635], ["C", 0.1667, 0.6667, 0.3502], ["C", 0.3333, 0.0, 0.3502], ["C", 0.1667, 0.1667, 0.3502], ["C", 0.3333, 0.5, 0.3502], ["C", 0.5, 0.8333, 0.3502], ["C", 0.5, 0.3333, 0.3502], ["C", 0.6667, 0.6667, 0.3502], ["C", 0.8333, 0.0, 0.3502], ["C", 0.6667, 0.1667, 0.3502], ["C", 0.8333, 0.5, 0.3502], ["C", 0.0, 0.8333, 0.3502], ["C", 0.0, 0.3333, 0.3502], ["H", 0.1667, 0.6667, 0.3278], ["H", 0.3333, 0.0, 0.3278], ["H", 0.1667, 0.1667, 0.3278], ["H", 0.3333, 0.5, 0.3278], ["H", 0.5, 0.8333, 0.3278], ["H", 0.5, 0.3333, 0.3278], ["H", 0.6667, 0.6667, 0.3278], ["H", 0.8333, 0.0, 0.3278], ["H", 0.6667, 0.1667, 0.3278], ["H", 0.8333, 0.5, 0.3278], ["H", 0.0, 0.8333, 0.3278], ["H", 0.0, 0.3333, 0.3278], ["Si", 0.0001, 0.5034, 0.9995], ["Si", 0.1695, 0.8346, 0.0012], ["Si", 0.0007, 0.0007, 0.0005], ["Si", 0.1634, 0.3336, 0.001], ["Si", 0.3315, 0.6643, 0.9987], ["Si", 0.3307, 0.1644, 0.9993], ["Si", 0.5006, 0.4981, 0.9992], ["Si", 0.6596, 0.8276, 0.9996], ["Si", 0.5023, 0.0008, 0.9991], ["Si", 0.6647, 0.3303, 0.9996], ["Si", 0.8341, 0.6683, 0.9994], ["Si", 0.8339, 0.17, 0.001], ["C", 0.1669, 0.6667, 0.0132], ["C", 0.336, 0.0015, 0.013], ["C", 0.1657, 0.1668, 0.0133], ["C", 0.3342, 0.4995, 0.0125], ["C", 0.4973, 0.8324, 0.0127], ["C", 0.499, 0.3313, 0.0126], ["C", 0.6664, 0.6651, 0.0126], ["C", 0.831, 0.9989, 0.0123], ["C", 0.6663, 0.1665, 0.0131], ["C", 0.831, 0.5, 0.0123], ["C", 0.0004, 0.8334, 0.013], ["C", 0.999, 0.3358, 0.0137], ["Si", 0.1669, 0.6664, 0.0526], ["Si", 0.3343, 0.0004, 0.0526], ["Si", 0.1666, 0.1666, 0.0527], ["Si", 0.3338, 0.5001, 0.0524], ["Si", 0.4991, 0.8331, 0.0524], ["Si", 0.4997, 0.3329, 0.0524], ["Si", 0.6664, 0.666, 0.0524], ["Si", 0.8327, 0.9997, 0.0524], ["Si", 0.6662, 0.1665, 0.0527], ["Si", 0.8327, 0.5, 0.0523], ["Si", 0.9997, 0.833, 0.0528], ["Si", 0.9998, 0.334, 0.053], ["C", 0.1667, 0.5, 0.0659], ["C", 0.3333, 0.8333, 0.0659], ["C", 0.1667, 1.0, 0.0659], ["C", 0.3333, 0.3333, 0.0659], ["C", 0.5, 0.6667, 0.0659], ["C", 0.5, 0.1667, 0.0659], ["C", 0.6667, 0.5, 0.0659], ["C", 0.8333, 0.8333, 0.0659], ["C", 0.6667, 1.0, 0.0659], ["C", 0.8333, 0.3333, 0.0659], ["C", 0.0, 0.6667, 0.0659], ["C", 0.0, 0.1667, 0.0659], ["Si", 0.1667, 0.5, 0.1056], ["Si", 0.3333, 0.8333, 0.1056], ["Si", 0.1667, 1.0, 0.1056], ["Si", 0.3333, 0.3333, 0.1056], ["Si", 0.5, 0.6667, 0.1056], ["Si", 0.5, 0.1667, 0.1056], ["Si", 0.6667, 0.5, 0.1056], ["Si", 0.8333, 0.8333, 0.1056], ["Si", 0.6667, 1.0, 0.1056], ["Si", 0.8333, 0.3333, 0.1056], ["Si", 0.0, 0.6667, 0.1056], ["Si", 0.0, 0.1667, 0.1056], ["C", 0.1667, 0.6667, 0.1188], ["C", 0.3333, 0.0, 0.1188], ["C", 0.1667, 0.1667, 0.1188], ["C", 0.3333, 0.5, 0.1188], ["C", 0.5, 0.8333, 0.1188], ["C", 0.5, 0.3333, 0.1188], ["C", 0.6667, 0.6667, 0.1188], ["C", 0.8333, 0.0, 0.1188], ["C", 0.6667, 0.1667, 0.1188], ["C", 0.8333, 0.5, 0.1188], ["C", 0.0, 0.8333, 0.1188], ["C", 0.0, 0.3333, 0.1188], ["Si", 0.1667, 0.6667, 0.1584], ["Si", 0.3333, 0.0, 0.1584], ["Si", 0.1667, 0.1667, 0.1584], ["Si", 0.3333, 0.5, 0.1584], ["Si", 0.5, 0.8333, 0.1584], ["Si", 0.5, 0.3333, 0.1584], ["Si", 0.6667, 0.6667, 0.1584], ["Si", 0.8333, 0.0, 0.1584], ["Si", 0.6667, 0.1667, 0.1584], ["Si", 0.8333, 0.5, 0.1584], ["Si", 0.0, 0.8333, 0.1584], ["Si", 0.0, 0.3333, 0.1584], ["C", 1.0, 0.5, 0.1715], ["C", 0.1667, 0.8333, 0.1715], ["C", 0.0, 0.0, 0.1715], ["C", 0.1667, 0.3333, 0.1715], ["C", 0.3333, 0.6667, 0.1715], ["C", 0.3333, 0.1667, 0.1715], ["C", 0.5, 0.5, 0.1715], ["C", 0.6667, 0.8333, 0.1715], ["C", 0.5, 1.0, 0.1715], ["C", 0.6667, 0.3333, 0.1715], ["C", 0.8333, 0.6667, 0.1715], ["C", 0.8333, 0.1667, 0.1715], ["Si", 1.0, 0.5, 0.2112], ["Si", 0.1667, 0.8333, 0.2112], ["Si", 0.0, 0.0, 0.2112], ["Si", 0.1667, 0.3333, 0.2112], ["Si", 0.3333, 0.6667, 0.2112], ["Si", 0.3333, 0.1667, 0.2112], ["Si", 0.5, 0.5, 0.2112], ["Si", 0.6667, 0.8333, 0.2112], ["Si", 0.5, 1.0, 0.2112], ["Si", 0.6667, 0.3333, 0.2112], ["Si", 0.8333, 0.6667, 0.2112], ["Si", 0.8333, 0.1667, 0.2112], ["C", 0.1667, 0.6667, 0.2244], ["C", 0.3333, 0.0, 0.2244], ["C", 0.1667, 0.1667, 0.2244], ["C", 0.3333, 0.5, 0.2244], ["C", 0.5, 0.8333, 0.2244], ["C", 0.5, 0.3333, 0.2244], ["C", 0.6667, 0.6667, 0.2244], ["C", 0.8333, 0.0, 0.2244], ["C", 0.6667, 0.1667, 0.2244], ["C", 0.8333, 0.5, 0.2244], ["C", 0.0, 0.8333, 0.2244], ["C", 0.0, 0.3333, 0.2244], ["H", 0.1667, 0.6667, 0.2469], ["H", 0.3333, 0.0, 0.2469], ["H", 0.1667, 0.1667, 0.2469], ["H", 0.3333, 0.5, 0.2469], ["H", 0.5, 0.8333, 0.2469], ["H", 0.5, 0.3333, 0.2469], ["H", 0.6667, 0.6667, 0.2469], ["H", 0.8333, 0.0, 0.2469], ["H", 0.6667, 0.1667, 0.2469], ["H", 0.8333, 0.5, 0.2469], ["H", 0.0, 0.8333, 0.2469], ["H", 0.0, 0.3333, 0.2469], ["O", 0.9976, 0.9953, 0.9658], ["O", 0.1446, 0.9221, 0.7769], ["Ho", 0.3371, 0.5396, 0.7609], ["O", 0.2907, 0.9148, 0.722], ["O", 0.55, 0.5778, 0.7253], ["O", 0.7896, 0.4961, 0.7308], ["Y", 0.6894, 0.0661, 0.7587], ["O", 0.9986, 0.5065, 0.9655], ["Y", 0.687, 0.4889, 0.9375], ["O", 0.1771, 0.3296, 0.6112], ["O", 0.9499, 0.4183, 0.6681], ["O", 0.5191, 0.8079, 0.7508], ["O", 0.18, 0.0902, 0.8711], ["Y", 0.6113, 0.208, 0.8167], ["O", 0.7448, 0.4244, 0.8406], ["O", 0.0588, 0.1022, 0.8074], ["O", 0.4779, 0.9877, 0.6085], ["Y", 0.2972, 0.8347, 0.6373], ["O", 0.1005, 0.2405, 0.6722], ["O", 0.447, 0.9946, 0.9057], ["O", 0.3277, 0.6636, 0.9646], ["O", 0.824, 0.253, 0.7883], ["O", 0.6622, 0.3218, 0.9645], ["Y", 0.7626, 0.3318, 0.6964], ["Ho", 0.1109, 0.1, 0.7623], ["O", 0.7297, 0.4763, 0.6655], ["O", 0.1064, 0.0732, 0.7152], ["O", 0.8737, 0.0247, 0.7564], ["O", 0.8229, 0.4248, 0.9092], ["O", 0.2703, 0.0211, 0.665], ["Y", 0.8128, 0.9834, 0.9431], ["O", 0.6193, 0.1847, 0.6612], ["Y", 0.9215, 0.4881, 0.868], ["Ho", 0.3184, 0.3234, 0.9408], ["Y", 0.3053, 0.8612, 0.7632], ["O", 0.1764, 0.8431, 0.9668], ["O", 0.4953, 0.3424, 0.9115], ["Y", 0.1897, 0.1449, 0.6373], ["O", 0.9995, 0.0032, 0.6101], ["Ho", 0.0182, 0.8381, 0.938], ["Y", 0.7284, 0.6262, 0.6952], ["O", 0.9729, 0.3143, 0.8556], ["O", 0.4426, 0.1198, 0.8476], ["O", 0.0834, 0.7602, 0.8456], ["Y", 0.5325, 0.7644, 0.7014], ["O", 0.9209, 0.9324, 0.9097], ["Y", 0.4621, 0.0588, 0.6944], ["Y", 0.3284, 0.8269, 0.9391], ["Y", 0.0096, 0.2722, 0.8137], ["O", 0.8326, 0.6746, 0.6095], ["Y", 0.9063, 0.0839, 0.7036], ["O", 0.6991, 0.346, 0.6071], ["O", 0.1362, 0.7083, 0.671], ["O", 0.5037, 0.0324, 0.7826], ["Ho", 0.5524, 0.3216, 0.6376], ["O", 0.6098, 0.6884, 0.6641], ["O", 0.8233, 0.1592, 0.608], ["O", 0.6494, 0.8172, 0.9656], ["O", 0.3546, 0.1735, 0.6087], ["Ho", 0.0294, 0.8836, 0.8167], ["O", 0.4712, 0.8767, 0.6692], ["O", 0.1531, 0.3329, 0.9667], ["O", 0.5324, 0.5705, 0.7799], ["O", 0.8293, 0.0295, 0.6602], ["O", 0.3328, 0.6686, 0.6118], ["Y", 0.7103, 0.7698, 0.7597], ["O", 0.8356, 0.1775, 0.9661], ["Ho", 0.2962, 0.3093, 0.6997], ["O", 0.494, 0.2685, 0.7103], ["O", 0.1456, 0.7863, 0.9093], ["Ho", 0.9955, 0.351, 0.9385], ["Ho", 0.1137, 0.8872, 0.6949], ["O", 0.8179, 0.7534, 0.7997], ["Y", 0.6481, 0.0223, 0.6377], ["O", 0.3794, 0.3462, 0.6575], ["Ho", 0.6409, 0.536, 0.8172], ["Y", 0.0039, 0.1387, 0.8854], ["Y", 0.4072, 0.2815, 0.869], ["Ho", 0.4126, 0.5528, 0.6402], ["O", 0.8188, 0.1458, 0.9124], ["O", 0.5056, 0.4881, 0.9644], ["O", 0.4665, 0.4604, 0.844], ["Y", 0.9347, 0.5944, 0.6405], ["O", 0.1769, 0.6245, 0.7435], ["O", 0.3249, 0.5425, 0.6913], ["O", 0.8395, 0.6742, 0.9639], ["O", 0.597, 0.355, 0.7896], ["O", 0.9541, 0.3369, 0.7237], ["Ho", 0.5441, 0.3967, 0.7494], ["Y", 0.1282, 0.5403, 0.6985], ["O", 0.6736, 0.0956, 0.7143], ["O", 0.6552, 0.8401, 0.6093], ["Y", 0.9893, 0.2969, 0.6367], ["O", 0.1378, 0.8143, 0.609], ["O", 0.9216, 0.7757, 0.669], ["Y", 0.2569, 0.9299, 0.8739], ["O", 0.5099, 0.0063, 0.964], ["O", 0.1463, 0.308, 0.9109], ["O", 0.7673, 0.8408, 0.7133], ["O", 0.5141, 0.4933, 0.6094], ["Ho", 0.814, 0.8352, 0.6367], ["O", 0.0078, 0.4879, 0.61], ["Ho", 0.6268, 0.1618, 0.9283], ["O", 0.137, 0.4439, 0.7856], ["O", 0.3214, 0.1626, 0.9651], ["O", 0.2955, 0.3237, 0.7482], ["Ho", 0.9618, 0.4509, 0.7602]]}, "definitions": "The barrier for holes is the channel's valence edge less the insulator's, and that for electrons is the insulator's conduction edge less the channel's. By our own rule, the glass's valence edge passes over one filled level for every 20 anions, which in oxides usually puts it 0.2 to 0.7 eV under the highest, and with nitrogen can put it further. Its conduction edge passes over up to as many empty levels that are spread over fewer than ten atoms.", "run_times": ["r²SCAN and HSE06 on the channel's crystal in our DFT code (8 atoms): 8 s on 16 vCPUs (Intel Xeon).", "melt, quench and vibrations of the glass with PET-MAD, 6 runs (100 atoms): 1,568 to 2,231 s each on 4 vCPUs (AMD EPYC).", "r²SCAN relaxation of the glass in our DFT code, 6 runs (100 atoms): 233 to 641 s each on 16 vCPUs (Intel Xeon).", "levels of the glass in our DFT code, once with HSE06 and twice with dielectric-dependent PBE0, 6 runs (100 atoms): 333 to 576 s each on 16 vCPUs (Intel Xeon).", "melt and quench of the insulator on the channel with PET-MAD, 10 runs (275 atoms): 631 to 1,515 s each on 16 vCPUs (AMD EPYC, Intel Xeon).", "r²SCAN relaxation of the stack in our DFT code, 10 runs (371 atoms): 283 to 717 s each on 16 vCPUs (Intel Xeon)."]}